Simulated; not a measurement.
{"material": "amorphous SiO₂/largely crystalline HfO₂ with an oxide layer of 75% Ti and 25% Ho", "family": "dipole layers between amorphous silica and largely crystalline hafnia", "design": {"dopant": "Ho", "codopant": "Ti", "share": 75}, "added_cations_1e14_per_cm2": {"Ho": 1.81, "Ti": 5.44}, "method": "Learned potentials made this structure. NEP89 quenched the two films, and PET-MAD relaxed them, and then, with every mass set to 25 u, melted the middle of the stack at 5000 K, held it at 3200 K for 4.5 ps, cooled it to 1400 K in 9 ps and then to 100 K, and relaxed it. r²SCAN in our DFT code at 500 eV (PAW, Γ point, dipole correction) then relaxed it for up to 12 steps, towards 0.12 eV/Å. Atoms tagged 0 stayed where the potentials put them, and those tagged 2 moved as one body. The undoped stacks' and crystalline oxides' values were calculated beforehand in our DFT code, with the same PAW files. A threshold shift is the vacuum step of a blank, which is the same stack with a layer of HfO₂, less this stack's. The learned potential is poor for open 4f shells, so it melted Y in place of Ho, and only the DFT relaxation tells the two apart. There Ho is trivalent, with its 4f electrons held in the core, so their levels are left out of the gap.", "check_against_measurements": "This method missed its check: for six elements, differences between mean shifts were 0.32 V off, where 0.25 was allowed and predicting no change gives 0.44. That supports a large change's direction, and not its size. The other quantities are unchecked. No measured shift was compared for Ho. Measured with Ti alone, in other stacks: about +0.25 V for 1 nm of its oxide (Maeng et al., Applied Physics Letters 96, 082905, 2010).", "limits": "There is no silicon channel, gate metal or fixed charge, and the layer was put at the interface by hand. The potentials have no explicit long-range electrostatics. PET-MAD's energies favour large dipoles more than r²SCAN's do, so it probably exaggerates differences between layers. The slab's free faces can set its gap. The melt's height is fixed by an assumed volume for each oxide, which the added thickness mostly repeats.", "note": "This is one small glass. Its step scatters from glass to glass by 0.6 to 1.2 V, depending on the layer, so only the mean of many is a prediction. A state's shares are as our DFT code divides it among the atoms, and another division would give other shares.", "caution": "Some of these results are doubtful; see the notes after them.", "zero_of_the_shifts": "The blank only adds HfO₂ to HfO₂, which should shift nothing, yet its vacuum step lies 0.26 ± 0.05 V from that of the stack with no layer, for an unknown cause. So the zero of these shifts is unsure by about that much, and those from the blank were mostly more negative than the measured ones. This layer's mean shift is negative from the blank and positive from the stack with no layer, so the calculation doesn't show which way it moves a threshold.", "threshold_shift_of_all_cells_V": {"mean": -0.212, "standard_error": 0.063, "cells": 127, "mean_from_the_stack_with_no_layer": 0.057}, "r2SCAN": {"vacuum_step_hafnia_less_silica_eV": -1.79, "slab_gap_eV": 3.25, "highest_filled_state_shares": {"O": 0.96, "Si": 0.03, "Hf": 0.0, "Ti": 0.01, "Ho": 0.0}, "lowest_empty_state_shares": {"O": 0.21, "Si": 0.0, "Hf": 0.03, "Ti": 0.76, "Ho": 0.0}, "threshold_shift_V": 0.373, "largest_force_left_eV_per_angstrom": 0.117, "dopants": {"Ho": {"effective_coordination_number": 4.91, "oxygen_bond_angstrom": 2.223, "share_of_its_oxygens_on_Si": 0.55, "share_of_its_oxygens_on_Hf": 0.36}, "Ti": {"effective_coordination_number": 4.2, "oxygen_bond_angstrom": 1.861, "share_of_its_oxygens_on_Si": 0.5, "share_of_its_oxygens_on_Hf": 0.41}}, "Si_O_Si_bridges": 40, "oxygens_on_one_Si": 16, "O_O_bonds": 0}, "structure_from_the_learned_potentials": {"cell_angstrom": [10.5, 10.5, 29.0], "elements": "O O O O O O Si O O O O O Si Si O O Si O O Si O O Si Si O O O Si O Si Si O O O O O Si O O O Si O O Si Si Si O Si Si Si Si Si O O Si Si O O O O O Si O O Si O O O O O O O Hf O Hf Hf O Hf Hf Hf O Hf O O O O O O O Hf Hf O Hf Hf O O O O Hf O O O Hf O O O O Hf O O O O O Hf O O O Hf Hf Hf O Hf O O O Hf Hf O O O O O O O O O O Hf Hf O O O Hf O O O Ti O O O O Ho O O O Ti Ti Ti O Ti O O Ti O Ho O O", "tags": "11011101000011110100001111110101011001101010001011111001111110011000000121112121222212212121211121221121211211122111211112222122112212222121112211111111111111111111111", "positions_angstrom": [[8.58, 4.171, 10.873], [5.729, 7.356, 13.89], [5.738, 10.232, 6.273], [3.636, 0.561, 14.724], [2.075, 4.617, 11.803], [4.578, 1.564, 10.46], [6.43, 6.566, 7.502], [0.381, 2.627, 12.15], [1.25, 0.537, 7.386], [0.655, 1.933, 5.266], [3.642, 8.702, 6.711], [6.142, 5.999, 9.023], [5.152, 2.122, 11.869], [5.023, 6.624, 10.042], [10.045, 1.453, 9.104], [3.856, 8.366, 15.359], [0.728, 7.141, 7.902], [2.188, 1.784, 9.486], [9.621, 7.134, 5.356], [8.644, 1.46, 8.241], [10.139, 5.967, 7.66], [3.02, 0.403, 5.593], [3.631, 4.73, 12.17], [9.282, 8.608, 12.857], [7.635, 6.206, 12.338], [8.317, 2.012, 15.118], [1.766, 8.243, 11.761], [0.813, 4.1, 12.657], [0.461, 9.756, 5.161], [6.606, 7.434, 12.53], [0.999, 1.764, 8.423], [4.351, 5.425, 10.892], [2.16, 6.698, 7.25], [0.876, 7.404, 9.471], [9.674, 10.218, 12.939], [4.944, 6.432, 6.787], [1.363, 0.512, 5.77], [7.695, 2.411, 9.141], [7.625, 8.738, 12.764], [7.773, 0.113, 8.014], [3.498, 0.786, 9.593], [8.379, 9.39, 5.844], [3.777, 5.582, 13.541], [7.14, 9.61, 6.901], [4.124, 10.233, 6.651], [3.674, 7.267, 7.422], [4.143, 3.223, 12.483], [10.28, 2.947, 6.251], [0.53, 8.353, 10.71], [1.839, 4.449, 15.639], [2.66, 9.595, 11.822], [7.859, 2.731, 10.722], [8.568, 1.493, 11.515], [0.056, 8.493, 7.307], [9.87, 8.713, 5.854], [7.943, 3.554, 15.012], [9.695, 7.871, 11.484], [3.966, 9.227, 12.674], [6.444, 2.986, 11.438], [5.026, 5.658, 16.325], [9.876, 7.992, 14.189], [9.252, 5.818, 6.304], [8.962, 2.128, 6.789], [5.751, 7.588, 11.145], [8.656, 4.972, 12.279], [9.746, 4.379, 5.66], [3.961, 7.389, 9.017], [6.796, 8.162, 7.565], [7.65, 5.815, 6.709], [4.055, 0.388, 8.144], [0.745, 3.134, 7.566], [3.12, 9.901, 10.296], [5.174, 6.693, 22.309], [6.272, 3.957, 17.825], [1.653, 0.357, 18.577], [8.632, 5.733, 17.696], [5.174, 2.809, 23.782], [6.946, 8.209, 19.72], [3.424, 4.105, 23.412], [10.457, 8.147, 19.721], [1.674, 2.81, 23.785], [6.926, 9.356, 23.41], [10.424, 0.327, 22.024], [6.924, 2.856, 21.828], [1.109, 4.069, 14.267], [5.177, 8.062, 23.78], [5.174, 0.002, 23.834], [5.21, 4.252, 20.054], [3.422, 2.855, 21.828], [1.852, 5.677, 18.235], [3.424, 9.356, 23.41], [8.589, 9.488, 19.697], [6.922, 4.106, 23.412], [8.79, 0.407, 18.324], [3.471, 6.969, 18.285], [8.753, 4.19, 19.144], [3.424, 0.328, 22.021], [6.426, 9.831, 14.948], [8.672, 6.692, 22.31], [10.428, 8.106, 21.824], [1.608, 6.889, 20.079], [8.671, 1.802, 20.213], [10.425, 9.353, 23.411], [1.648, 1.731, 20.213], [3.426, 5.578, 22.023], [8.517, 4.574, 16.144], [5.128, 1.735, 20.072], [1.674, 6.692, 22.308], [1.686, 9.42, 20.05], [3.448, 9.766, 18.195], [1.524, 4.24, 19.686], [8.675, 8.061, 23.781], [8.674, 0.002, 23.839], [6.912, 3.016, 19.627], [0.949, 4.276, 16.99], [3.225, 1.733, 18.258], [10.425, 2.853, 21.83], [5.122, 0.46, 18.455], [10.371, 3.016, 19.744], [3.377, 3.125, 19.732], [6.544, 9.338, 17.824], [5.176, 1.442, 22.31], [3.426, 8.105, 21.826], [1.674, 5.251, 23.836], [5.174, 5.252, 23.837], [5.11, 5.677, 18.552], [1.674, 1.442, 22.312], [8.676, 2.811, 23.785], [6.283, 3.629, 15.026], [6.926, 6.615, 18.352], [8.671, 5.252, 23.838], [6.923, 5.578, 22.023], [4.994, 1.726, 16.661], [6.928, 8.106, 21.825], [1.674, 8.06, 23.779], [6.927, 0.33, 22.022], [1.675, 0.001, 23.838], [3.472, 8.397, 19.733], [10.423, 4.106, 23.414], [3.532, 4.402, 18.137], [5.179, 6.986, 20.191], [8.744, 6.998, 20.152], [8.676, 1.443, 22.313], [10.422, 5.578, 22.024], [1.781, 0.361, 12.345], [8.766, 10.03, 16.405], [5.152, 3.614, 16.357], [0.094, 9.468, 18.124], [7.033, 1.405, 18.347], [8.297, 4.004, 13.51], [10.395, 1.613, 18.312], [7.676, 0.74, 13.518], [8.439, 7.443, 16.437], [3.156, 3.385, 15.69], [5.273, 9.498, 19.954], [4.223, 6.61, 14.972], [4.628, 9.651, 14.278], [0.093, 0.828, 11.685], [2.354, 5.996, 15.88], [3.105, 1.519, 16.122], [5.616, 0.961, 12.878], [10.497, 6.755, 17.953], [7.344, 8.931, 16.247], [0.271, 9.935, 10.423], [10.442, 8.382, 16.161], [10.223, 5.292, 12.453], [1.651, 0.567, 16.515]]}, "structure_after_r2SCAN": {"cell_angstrom": [10.5, 10.5, 29.0], "elements": "O O O O O O Si O O O O O Si Si O O Si O O Si O O Si Si O O O Si O Si Si O O O O O Si O O O Si O O Si Si Si O Si Si Si Si Si O O Si Si O O O O O Si O O Si O O O O O O O Hf O Hf Hf O Hf Hf Hf O Hf O O O O O O O Hf Hf O Hf Hf O O O O Hf O O O Hf O O O O Hf O O O O O Hf O O O Hf Hf Hf O Hf O O O Hf Hf O O O O O O O O O O Hf Hf O O O Hf O O O Ti O O O O Ho O O O Ti Ti Ti O Ti O O Ti O Ho O O", "tags": "11011101000011110100001111110101011001101010001011111001111110011000000121112121222212212121211121221121211211122111211112222122112212222121112211111111111111111111111", "positions_angstrom": [[8.49, 4.143, 10.893], [5.629, 7.307, 13.918], [5.738, 10.232, 6.273], [3.432, 0.482, 14.672], [1.966, 4.59, 11.744], [4.531, 1.418, 10.519], [6.43, 6.566, 7.502], [0.258, 2.6, 12.104], [1.25, 0.537, 7.386], [0.655, 1.933, 5.266], [3.642, 8.702, 6.711], [6.142, 5.999, 9.023], [5.077, 2.104, 11.875], [4.991, 6.585, 10.03], [10.044, 1.451, 9.113], [3.73, 8.312, 15.315], [0.728, 7.141, 7.902], [2.195, 1.795, 9.472], [9.621, 7.134, 5.356], [8.644, 1.46, 8.241], [10.139, 5.967, 7.66], [3.02, 0.403, 5.593], [3.525, 4.698, 12.105], [9.17, 8.566, 12.846], [7.532, 6.141, 12.406], [8.202, 1.934, 15.152], [1.646, 8.236, 11.786], [0.716, 4.06, 12.611], [0.461, 9.756, 5.161], [6.51, 7.375, 12.563], [0.999, 1.764, 8.423], [4.273, 5.375, 10.833], [2.16, 6.698, 7.25], [0.837, 7.383, 9.481], [9.558, 10.173, 12.919], [4.944, 6.432, 6.787], [1.363, 0.512, 5.77], [7.68, 2.4, 9.131], [7.515, 8.69, 12.778], [7.773, 0.113, 8.014], [3.45, 0.735, 9.584], [8.379, 9.39, 5.844], [3.666, 5.559, 13.475], [7.14, 9.61, 6.901], [4.124, 10.233, 6.651], [3.674, 7.267, 7.422], [4.028, 3.196, 12.441], [10.28, 2.947, 6.251], [0.422, 8.309, 10.715], [1.707, 4.391, 15.604], [2.543, 9.586, 11.782], [7.765, 2.709, 10.717], [8.431, 1.463, 11.537], [0.056, 8.493, 7.307], [9.87, 8.713, 5.854], [7.829, 3.475, 15.019], [9.59, 7.811, 11.484], [3.88, 9.245, 12.609], [6.326, 2.992, 11.373], [4.866, 5.571, 16.296], [9.738, 7.954, 14.189], [9.252, 5.818, 6.304], [8.962, 2.128, 6.789], [5.674, 7.525, 11.175], [8.563, 4.918, 12.308], [9.746, 4.379, 5.66], [3.961, 7.389, 9.017], [6.796, 8.162, 7.565], [7.65, 5.815, 6.709], [4.055, 0.388, 8.144], [0.745, 3.134, 7.566], [2.966, 9.851, 10.236], [4.988, 6.657, 22.287], [6.086, 3.864, 17.81], [1.475, 0.312, 18.561], [8.463, 5.682, 17.692], [4.987, 2.773, 23.761], [6.756, 8.153, 19.692], [3.237, 4.069, 23.391], [10.276, 8.099, 19.698], [1.488, 2.774, 23.763], [6.739, 9.32, 23.388], [10.238, 0.29, 22.002], [6.737, 2.82, 21.806], [1.023, 3.999, 14.217], [4.99, 8.025, 23.758], [4.987, -0.034, 23.813], [5.035, 4.206, 20.04], [3.236, 2.819, 21.806], [1.676, 5.62, 18.192], [3.238, 9.32, 23.388], [8.391, 9.43, 19.652], [6.735, 4.069, 23.39], [8.618, 0.353, 18.289], [3.296, 6.914, 18.262], [8.567, 4.135, 19.131], [3.238, 0.292, 21.999], [6.277, 9.807, 14.926], [8.486, 6.656, 22.288], [10.241, 8.07, 21.802], [1.43, 6.844, 20.054], [8.492, 1.745, 20.19], [10.238, 9.317, 23.39], [1.46, 1.686, 20.194], [3.239, 5.542, 22.001], [8.366, 4.506, 16.157], [4.943, 1.686, 20.055], [1.487, 6.656, 22.286], [1.499, 9.375, 20.031], [3.268, 9.714, 18.188], [1.328, 4.188, 19.642], [8.488, 8.025, 23.759], [8.487, -0.034, 23.818], [6.736, 2.96, 19.606], [0.786, 4.234, 16.936], [3.055, 1.68, 18.24], [10.239, 2.817, 21.808], [4.942, 0.406, 18.446], [10.186, 2.965, 19.724], [3.191, 3.071, 19.707], [6.342, 9.255, 17.785], [4.989, 1.406, 22.288], [3.239, 8.069, 21.804], [1.487, 5.215, 23.814], [4.987, 5.216, 23.815], [4.927, 5.614, 18.532], [1.488, 1.406, 22.29], [8.489, 2.775, 23.763], [6.169, 3.552, 15.008], [6.747, 6.534, 18.342], [8.484, 5.215, 23.817], [6.736, 5.542, 22.001], [4.825, 1.636, 16.621], [6.741, 8.07, 21.803], [1.487, 8.024, 23.757], [6.74, 0.294, 22.0], [1.489, -0.035, 23.816], [3.287, 8.339, 19.706], [10.237, 4.07, 23.392], [3.347, 4.35, 18.134], [4.993, 6.938, 20.166], [8.562, 6.949, 20.132], [8.49, 1.407, 22.291], [10.235, 5.542, 22.003], [1.66, 0.348, 12.3], [8.579, 9.943, 16.385], [5.017, 3.526, 16.317], [-0.096, 9.432, 18.116], [6.851, 1.329, 18.343], [8.216, 3.914, 13.522], [10.213, 1.564, 18.292], [7.586, 0.678, 13.534], [8.257, 7.378, 16.427], [3.013, 3.32, 15.684], [5.099, 9.45, 19.936], [4.082, 6.545, 14.946], [4.488, 9.608, 14.248], [-0.043, 0.793, 11.65], [2.235, 5.926, 15.85], [2.935, 1.438, 16.082], [5.563, 1.007, 12.939], [10.318, 6.715, 17.926], [7.145, 8.858, 16.216], [0.115, 9.884, 10.421], [10.208, 8.337, 16.173], [10.124, 5.259, 12.473], [1.48, 0.508, 16.502]]}, "notes_on_the_results": {"known_limit": "Where our DFT code holds a lanthanide's 4f shell in the core, it uses pslibrary's PAW files with an added f projector. That projector was set by agreement with VASP, so a repeat in VASP isn't wholly independent. "}, "run_times": ["melt and quench of 2 cells with the learned potential PET-MAD, 64 runs (167 atoms): 1,998 to 6,622 s each on 4 vCPUs (AMD EPYC, Intel Xeon).", "r²SCAN relaxation in our DFT code, 128 runs (167 atoms): 124 to 1,223 s each on 16 vCPUs (AMD EPYC, Intel Xeon).", "HSE06 single point in our DFT code, 4 runs (167 atoms): 518 to 1,206 s each on 16 vCPUs (AMD EPYC, Intel Xeon)."]}